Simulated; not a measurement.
{"formula": "HfS2", "space_group": "P-3m1", "property": "barrier to an ion's migration", "of": {"ion": "S", "charge": -2, "mechanism": "vacancy", "path": "the easiest that leads in all three directions"}, "method": {"name": "r²SCAN+rVV10 in a supercell, on paths from nudged elastic bands in the learned potential PET-MAD", "program": "The DFT code, with UPET 0.3.1 and ASE 3.30 for the paths", "known_error": "For doubly charged ions in crystals without moments we have compared only four barriers with measurements, which plain r²SCAN missed by 0.1 to 0.3 eV, three of them too low."}, "notes": ["The barrier is the least energy, above the lowest form of one isolated vacancy, at which the hops that were found join into one network in three directions. The energy to make the vacancy, its binding to other defects, and zero-point motion are left out.", "The supercell has 54 atoms and repeats every 10.9 Å, with the crystal's lattice held. The vacancy is made by removing S²⁻, against a uniform background charge, so no polaron goes with it.", "The potential's own values and the size corrections come from structures that the learned potential PET-MAD relaxed and DFT didn't. The potential was trained on r²SCAN, and has no notion of charge.", "Each energy has its own size correction, for the strain between the defect and its periodic copies, which the potential finds in a cell of 324 atoms. By a sum over point charges, the charge's interaction with its copies makes the barrier too high by about 0.4 eV divided by the static permittivity, which wasn't calculated.", "Fixed settings of the search for hops, unless a run says otherwise: BFGS relaxes the defect's forms to 0.015 eV/Å or for 150 steps, whichever comes first. A band starts with 5 to 9 images between its ends, and has springs of 1 eV/Å² and the improved tangent. FIRE moves it to 0.3 eV/Å or for 25 steps, and then, with its top image climbing and looser limits for the others, to 0.04 eV/Å or for 80 steps. A band that passes a resting place is split there. A top image that hasn't settled is then moved on its own, by BFGS. A hop is given up if its ends relax to other places, if over 0.12 eV/Å is left on its top image, or if an atom jumps over 2.2 Å between images. In a larger cell BFGS relaxes each form and saddle to 0.01 eV/Å or for 110 steps, with a saddle kept from moving along its band. Any band still running 120 minutes into the search is stopped, and so is any relaxation at 180 minutes.", "Fixed settings of DFT's correction of a hop: it takes up to 10 quasi-Newton steps, which start from the potential's force constants and move no atom over 0.2 Å. They end once the next is predicted to change the energy by under 0.02 eV, or 0.06 after the last that is allowed, and that change is added. A saddle whose first forces reach 0.15 eV/Å (rms) is also tested by a step off it.", "The values leave out spin–orbit coupling.", "The remaining notes are on the crystal's structure and ground state.", "The gap in r²SCAN+rVV10 is typically 20 to 30% too narrow, by our tests."], "caution": "Some of these results are doubtful; see the notes after them.", "structure": {"cell": {"a": 3.63, "c": 5.879}, "sites": [["Hf", "1a", 0, 0, 0], ["S", "2d", "1/3", "2/3", 0.2446]], "relaxed_in": "r²SCAN+rVV10", "starting_structure": "a calculated one from the Materials Project"}, "values": {"barrier_in_all_three_directions_eV": 2.28, "hops_calculated_in_DFT": [{"between": "two S sites", "length_Å": 3.66, "saddle_above_the_lowest_form_eV": 2.28}], "neighbours_of_the_moving_ion": {"at_the_limiting_saddle": "2 Hf at 2.48 to 2.69 Å and 5 S at 3.16 to 3.67 Å", "nearest_other_atom_there": "Hf at 3.54 Å", "nearest_Hf_there_had_they_not_moved": "2.93 to 3.51 Å", "nearest_Hf_when_it_is_on_its_lattice_site": "3 at 2.54 Å"}, "size_correction_in_the_barrier_eV": 0.08, "by_the_learned_potential_alone": {"barrier_in_all_three_directions_eV": 2.48, "energies_along_the_limiting_hop_without_size_correction_eV": [0.0, 0.13, 0.16, 0.7, 1.93, 2.4, 1.73, 0.13, 0.0], "limiting_hop_bows_by_Å": 0.6}}, "ground_state": {"method": "r²SCAN+rVV10", "program": "dft", "energy_above_hull_meV_per_atom": 0, "magnetic_order": "none"}, "notes_on_the_results": {"notes": ["The path also needs 1 other kind of hop, with a lower saddle, which this calculation left to the potential.", "On the potential's vacancy and saddle, r²SCAN+rVV10 found forces of 0.10 eV/Å (rms). Relaxing them in r²SCAN+rVV10 moved atoms by up to 0.08 Å. That took 1 step for the vacancy and 1 step for the saddle.", "The easiest path, which crosses the crystal in the ab plane, takes 1.74 eV without a size correction, by a calculation that rests partly on structures which only the potential relaxed.", "To the potential this lattice is squeezed, with a mean pressure of 1.3 GPa, which can shift its own values.", "In the supercell the potential has 1.57 eV for the saddle that limits its own easiest path, and on the same structures, with no atom moved, a second potential, PET-OMat, has 1.57 eV.", "The search follows a limited number of forms and hops, and can miss a lower path. Of 5 candidate hops, 4 were followed to a saddle.", "The remaining notes are on the crystal's structure and ground state.", "Only estimates put some other structures of this formula higher, so one may still be lower. They rest on stored DFT results in the DFT code's r²SCAN, shifted by a fit to the scale of the DFT code's r²SCAN+rVV10. Only the shift depends on structures that a learned potential relaxed."]}, "run_times": {"this_property": ["The learned potential PET-MAD, relaxations and nudged elastic bands for a vacancy's hops (53 atoms, at least 4 paths, minima and saddles relaxed again with 323 atoms): 4.1 min on 16 vCPUs (AMD EPYC).", "The learned potential PET-MAD, finite-difference Hessian to precondition DFT's steps, 2 runs (53 atoms): 33 to 34 s each on 4 vCPUs (AMD EPYC).", "r²SCAN+rVV10 single point, 4 runs (53 atoms, 1 k-point, charged cell): 2.2 to 2.4 min each on 4 vCPUs (AMD EPYC), summing to 9.4 min.", "Together these used 1.8 vCPU-hours."]}}